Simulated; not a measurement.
{"formula": "BiVO4", "space_group": "I4_1/a", "property": "the electronic and static permittivities, Born charges and optical vibrations at Γ", "method": {"name": "the dielectric response, starting from the crystal as relaxed in RPBE", "program": "our DFT code", "run_in": "RPBE", "as_run": ["Our DFT code calculated the response to a field and the vibrations at Γ by perturbation theory in RPBE, for the relaxed crystal."], "by_quantity": ["birefringence: RPBE, of the electrons alone, at long wavelengths; in size", "refractive index: RPBE, of the electrons alone, at long wavelengths"], "in_general": "Perturbation theory gives the electronic permittivity and, except in most magnets, the Born charges. Where it can't take the ground state's functional, another stands in. Harmonic vibrations give the ions' part. Against measurements, r²SCAN's electronic permittivity was typically 5% off (HSE06's 2%), at worst 31% high or 66% low, and the top frequency 3%. Across 120 crystals, r²SCAN's static permittivity was typically 4% off below 20, and 21% above. Our DFT code gives the electrons' response and force constants. A repeat uses VASP. Our own scripts take slopes where runs give only forces or Berry phases, impose symmetry and sum rules, find the modes, and apply Gonze and Lee's formulas."}, "notes": ["Our DFT code calculated the response to a field and the vibrations at Γ by perturbation theory in RPBE, for the relaxed crystal."], "caution": "Some of these results are doubtful; see the notes after them.", "values": {"electronic_permittivity": 6.81, "static_permittivity": null, "refractive_index": 2.609, "birefringence": 0.217, "lowest_optical_vibration_at_Γ_in_cm⁻¹": -20, "highest_vibration_at_Γ_without_the_longitudinal_shift_in_cm⁻¹": 778, "highest_vibration_at_Γ_with_the_longitudinal_shift_in_cm⁻¹": 831}, "structure": {"origin_choice": 2, "cell": {"a": 5.209, "c": 11.945}, "sites": [["Bi", "4a", 0, 0.25, 0.125], ["V", "4b", 0, 0.25, 0.625], ["O", "16f", 0.1376, -0.0011, 0.2979]], "relaxed_in": "RPBE", "starting_structure": "a calculated one from the Materials Project"}, "notes_on_the_results": {"notes": ["Electronic permittivity ε∞, with the ions held: 7.18 in the plane of a and b and 6.06 along c, with a mean of 6.81. Well below the gap and above the vibrations, the mean gives a refractive index of 2.609, and the birefringence is 0.217, with the lower index for a field along c.", "Born charges in e, as means over directions: Bi +5.79, V +4.92 (principal values +3.72, +5.52 and +5.52), O −2.68 (principal values −5.04, −2.10 and −0.89).", "The static permittivity is too unsure to count as a result. A polar vibration, at 14i cm⁻¹, is too near zero to tell whether the crystal would distort, since for such a vibration a real frequency under 27 cm⁻¹ can't be told from an imaginary one. From the electrons and the real vibrations alone, the static permittivity would be 133 in the plane of a and b and 9.33 along c, with a mean of 91.7.", "Optical vibrations at Γ, without the longitudinal shift, run from 20i to 778 cm⁻¹, and number 33. Other imaginary ones lie at 14i cm⁻¹. The lowest one's kinetic energy is 78% Bi and 14% O, and the highest one's 100% O. With the field that a long polar wave brings, the highest frequency in any direction is 831 cm⁻¹, and that vibration's kinetic energy is 67% O and 33% V."], "on_the_method": {"caveats": ["Other imaginary ones lie at 14i cm⁻¹.", "The static permittivity is too unsure to count as a result. A polar vibration, at 14i cm⁻¹, is too near zero to tell whether the crystal would distort, since for such a vibration a real frequency under 27 cm⁻¹ can't be told from an imaginary one."]}}, "run_times": {"this_calculation": ["Our DFT code, RPBE DFPT Γ-point phonons, permittivity and Born charges with their ground state (12 atoms, 5×5×5 k-mesh, 5×5×5 k-mesh for the density and further k-points of its own for the field's response): 22 s on 16 vCPUs (Intel Xeon).", "Our DFT code, RPBE DFPT Γ-point phonons with their ground state (12 atoms, 432 k-points): 49 s on 16 vCPUs (Intel Xeon).", "Together these used 19 vCPU-minutes."]}}